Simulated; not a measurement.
{"formula": "Na2U(PO4)2", "space_group": "P-3", "property": "Bader charges", "method": {"name": "r²SCAN+U (U = 1 eV on uranium), with Bader's analysis of the density", "program": "our DFT code", "known_error": "In our tests on over 100 crystals, our DFT code's and VASP's mean charges of an element differed by 0.01 e in the median, and by about 0.3 e at most, in perchlorates, where our DFT code's match a calculation with all the electrons."}, "notes": ["Sites are numbered by element in the order of the structure's list, and are given only where an element's atoms differ by 0.05 e or more.", "A Bader charge is not an oxidation state: in a salt it's usually smaller, and in an alloy it also counts how the atoms share the space.", "Our own script averages the atoms' charges, and gives any maximum of the density on a bond between two like atoms of a non-metal or metalloid to those atoms.", "The values leave out spin–orbit coupling.", "The remaining notes are on the crystal's structure and ground state.", "The ground state's moments on uranium are the spins alone, without the orbital moments that spin–orbit coupling brings. The real moments on uranium, and their order, may be quite different, or they may vanish.", "In our tests on UO₂, CeO₂ and CeF₃, the gap in r²SCAN+U was about 1 to 3 eV too narrow (against the measured gaps in Chen and Kaltsoyannis, J. Phys. Chem. C 126, 11426, 2022; Lukens et al., Chemical Science, 2023; and Itoh et al., Journal of Luminescence, 2009).", "With spin–orbit coupling a gap in r²SCAN+U is usually too narrow, so it needn't be nearer the real one than the gap without.", "r²SCAN+U can choose the wrong magnetic order, or give one to a crystal that really has none."], "caution": "The crystal's structure or ground state is in some doubt; see the notes after the results.", "values": {"mean_charges_e": {"Na": 0.91, "U": 2.78, "P": 3.87, "O": -1.54}, "charges_of_unlike_sites_e": {"O1": -1.6, "O2": -1.52}, "mean_basin_volumes_Å3": {"Na": 9.4, "U": 17.2, "P": 2.8, "O": 17.3}}, "structure": {"cell": {"a": 5.055, "c": 8.717}, "sites": [["Na", "2d", "1/3", "2/3", 0.3506], ["U", "1a", 0, 0, 0], ["P", "2d", "1/3", "2/3", 0.7755], ["O", "2d", "1/3", "2/3", 0.6038], ["O", "6g", 0.0488, 0.3771, 0.84]], "relaxed_in": "r²SCAN+U (U = 1 eV on uranium)", "starting_structure": "a calculated one, made by putting other elements into a structure from the Materials Project or the Crystallography Open Database and relaxing it with the learned potential PET-OMat"}, "ground_state": {"method": "r²SCAN+U", "program": "our DFT code", "energy_above_hull_meV_per_atom": 9, "magnetic_order": "ferromagnetic", "kind_of_order_is_decided_in_this_method": false}, "notes_on_the_results": {"notes": ["The basins leave out 7% of the cell, where the density is under 0.001 electrons per bohr³.", "The remaining notes are on the crystal's structure and ground state.", "The magnetic order is undecided, since the lowest states are too close to rank with confidence."]}, "run_times": {"this_property": ["Our DFT code, r²SCAN+U single point with Bader charges (13 atoms, 288 k-points, spin-polarised): 17 s on 16 vCPUs (Intel Xeon)."]}}